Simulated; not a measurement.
{"material": "amorphous Al₆₁Si₃₉ oxynitride with 22% N", "family": "silicate glasses and oxynitrides", "design": {"base": "Si", "second": "Al", "second_percent": 61, "third": null, "third_percent": 0, "fourth": null, "fourth_percent": 0, "nitrogen": 22}, "nominal_atomic_percent": {"Al": 24.14, "N": 13.29, "O": 47.13, "Si": 15.43}, "method": "One cell of this glass, which learned potentials quenched from the melt and DFT then relaxed. One cell's values scatter about the glass's. Springs kept the hot anions from pairing. So fast a quench leaves more disorder than a real glass has, and the composition may really crystallise or unmix. VASP then calculated the cells in r²SCAN+rVV10 at one k-point, without spin. A cell counts as relaxed if no force is over 0.15 eV/Å. A learned potential proposes how the ions follow a strain or a field, and directions in which it slides are pinned. That can leave one cell's modulus a fifth too high. The moduli are Voigt's averages, an upper bound. Neighbours are counted within 1.32 times the cation's usual distance to its three nearest anions, and their means are over the cations. The mean bond length averages each kind of bond's median. The formation energy is from the elements' crystals and molecules, whose runs had their own cutoff and k-meshes, with no correction. The electrons' responses are plain r²SCAN's. The spectrum is of independent electrons on a finer mesh, with the empty bands raised by HSE06's shift. Tauc's line is fitted where α is 30,000 to 200,000 per cm, and no gap is given where it ends well below the cells' lowest transitions. The index is at 633 nm, from ε∞ in a finite field, with that spectrum's dispersion.", "check_against_measurements": {"summary": "Against measurements on dense films and bulk glasses of oxides and oxynitrides, this method's mean error, and its root-mean-square error in a change, were: density 1% low and 5% (45 cases); Young's modulus 18% low and 21% (29 cases); index 1% high and 3% (34 cases); dielectric constant κ 3% low and 37% (76 cases); Tauc gap 13% low and 23% (31 cases, and 1 with no value). Over amorphous materials of all sorts, they were 1% high and 2% for 50 bond lengths, and 1% high and 13% for 53 coordination numbers. No formation energy or thermal conductivity was compared.", "properties": {"density": {"bar": "met", "least_change_taken_as_resolved": "12%"}, "Young's modulus": {"bar": "missed, with an error in a change of 21% (23% among films), against a bar of 11% and 64% for predicting no change", "least_change_taken_as_resolved": "26%"}, "refractive index": {"bar": "missed, with an error in a change of 4.1% among films, against a bar of 3.5% and 19% for predicting no change", "least_change_taken_as_resolved": "7%"}, "dielectric constant κ": {"bar": "missed, with an error in a change of 37% (45% among films), against a bar of 15% and 90% for predicting no change", "least_change_taken_as_resolved": "45%"}, "Tauc gap": {"bar": "missed, with an error in a change of 23%, against a bar of 9% and 39% for predicting no change", "least_change_taken_as_resolved": "26%"}, "mean bond length": {"bar": "missed, with an error in a change of 2.7% among films, against a bar of 2% and 22% for predicting no change", "least_change_taken_as_resolved": "4%"}, "mean coordination number": {"bar": "missed, with an error in a change of 13% (15% among films), against a bar of 10% and 69% for predicting no change", "least_change_taken_as_resolved": "17%"}}}, "atoms_in_the_cell": {"Al": 23, "N": 13, "O": 47, "Si": 16}, "density_g_per_cm3": 2.846, "youngs_modulus_gpa": 143.706, "mean_coordination": 4.231, "mean_bond_length_angstrom": 1.759, "formation_energy_ev_per_atom": -2.642, "bulk_modulus_gpa": 107.291, "shear_modulus_gpa": 56.277, "failures": [], "structure_from_the_learned_potential": {"cubic_cell_side_angstrom": 10.54, "positions_angstrom": {"Al": [[3.64, 9.615, 0.648], [7.867, 5.059, 0.542], [7.426, 0.363, 4.065], [8.692, 3.407, 2.737], [7.918, 8.118, 9.3], [2.027, 5.393, 5.215], [0.791, 3.485, 3.02], [4.193, 4.264, 6.968], [7.401, 2.124, 9.724], [3.751, 4.698, 3.506], [1.192, 8.703, 2.313], [1.914, 0.458, 4.324], [4.87, 1.155, 5.646], [5.559, 5.911, 9.221], [7.169, 5.811, 7.046], [1.142, 0.861, 1.358], [1.453, 0.052, 6.912], [2.472, 5.378, 9.605], [4.04, 1.517, 8.137], [10.275, 3.57, 10.381], [5.813, 4.081, 1.545], [1.265, 3.224, 7.533], [4.619, 1.485, 3.026]], "N": [[8.62, 4.676, 6.7], [4.642, 0.489, 1.505], [2.171, 1.511, 7.967], [2.078, 7.159, 5.262], [4.258, 9.216, 9.372], [4.611, 8.139, 4.38], [2.11, 10.487, 0.114], [9.726, 7.724, 9.171], [4.374, 3.318, 2.43], [9.69, 3.608, 4.262], [0.475, 10.144, 8.345], [5.557, 1.072, 9.227], [3.876, 6.475, 9.344]], "O": [[7.397, 4.465, 2.212], [0.6, 7.759, 1.007], [4.466, 6.043, 2.698], [1.784, 10.365, 2.729], [8.064, 1.799, 2.476], [6.118, 5.222, 0.203], [3.538, 1.212, 4.431], [1.913, 2.471, 1.855], [5.959, 1.389, 4.248], [6.858, 9.54, 5.012], [0.862, 4.49, 6.172], [3.722, 4.775, 5.332], [7.883, 2.361, 8.062], [0.285, 8.495, 3.797], [5.332, 8.41, 1.686], [7.12, 6.614, 8.683], [0.513, 1.885, 10.263], [5.644, 4.951, 7.654], [4.532, 2.548, 6.76], [6.191, 2.628, 0.542], [9.126, 6.124, 0.711], [2.988, 8.287, 1.977], [7.569, 10.002, 2.379], [10.526, 8.276, 6.57], [1.961, 4.711, 3.549], [10.186, 2.399, 6.615], [10.1, 6.266, 4.901], [4.054, 7.917, 7.022], [10.064, 0.234, 1.709], [3.731, 2.44, 10.364], [8.083, 0.741, 10.532], [2.817, 4.662, 0.626], [0.716, 5.485, 10.015], [10.16, 3.642, 1.673], [4.851, 0.094, 7.079], [2.602, 9.724, 5.733], [7.57, 8.236, 0.477], [7.091, 7.615, 3.253], [6.769, 6.903, 5.775], [2.694, 4.289, 8.052], [8.451, 3.61, 10.263], [6.962, 9.31, 8.426], [1.83, 7.828, 8.458], [10.371, 3.616, 8.561], [0.558, 0.437, 5.509], [0.932, 2.026, 4.014], [8.763, 1.056, 4.844]], "Si": [[0.314, 8.475, 8.189], [9.813, 4.788, 5.482], [5.538, 10.006, 8.538], [3.363, 8.23, 5.586], [1.311, 0.666, 9.377], [6.958, 8.504, 1.895], [10.137, 1.809, 5.039], [3.146, 3.22, 1.135], [9.072, 3.263, 7.554], [8.534, 0.577, 1.499], [10.354, 6.837, 10.51], [6.381, 8.039, 4.714], [3.483, 7.907, 8.578], [0.432, 7.652, 5.134], [5.041, 1.482, 0.24], [4.302, 7.66, 2.74]]}}, "structure_relaxed_by_dft": {"cubic_cell_side_angstrom": 10.535, "positions_angstrom": {"Al": [[3.643, 9.613, 0.649], [7.864, 5.062, 0.549], [7.423, 0.348, 4.075], [8.683, 3.409, 2.742], [7.915, 8.119, 9.285], [2.02, 5.392, 5.209], [0.785, 3.481, 3.018], [4.188, 4.273, 6.97], [7.401, 2.128, 9.727], [3.749, 4.692, 3.508], [1.195, 8.696, 2.31], [1.907, 0.463, 4.319], [4.852, 1.168, 5.651], [5.563, 5.909, 9.213], [7.168, 5.801, 7.047], [1.142, 0.861, 1.362], [1.454, 0.045, 6.907], [2.467, 5.38, 9.59], [4.035, 1.531, 8.153], [10.274, 3.576, 10.379], [5.803, 4.09, 1.539], [1.263, 3.216, 7.532], [4.616, 1.471, 3.024]], "N": [[8.62, 4.678, 6.705], [4.647, 0.483, 1.502], [2.165, 1.51, 7.966], [2.079, 7.164, 5.237], [4.256, 9.214, 9.366], [4.617, 8.134, 4.37], [2.11, 10.481, 0.114], [9.719, 7.706, 9.158], [4.369, 3.308, 2.426], [9.683, 3.609, 4.264], [0.469, 10.139, 8.345], [5.561, 1.072, 9.22], [3.877, 6.469, 9.325]], "O": [[7.386, 4.463, 2.215], [0.609, 7.761, 0.995], [4.472, 6.03, 2.689], [1.786, 10.354, 2.727], [8.055, 1.801, 2.482], [6.118, 5.226, 0.202], [3.525, 1.23, 4.43], [1.913, 2.465, 1.854], [5.948, 1.36, 4.254], [6.886, 9.507, 5.016], [0.869, 4.478, 6.169], [3.723, 4.779, 5.33], [7.874, 2.361, 8.065], [0.267, 8.5, 3.784], [5.33, 8.402, 1.675], [7.121, 6.614, 8.674], [0.519, 1.89, 10.27], [5.648, 4.941, 7.652], [4.517, 2.556, 6.759], [6.187, 2.64, 0.532], [9.12, 6.131, 0.728], [2.984, 8.278, 1.985], [7.569, 9.992, 2.385], [10.529, 8.29, 6.561], [1.959, 4.701, 3.548], [10.177, 2.406, 6.615], [10.111, 6.264, 4.907], [4.047, 7.92, 7.013], [10.06, 0.243, 1.718], [3.731, 2.434, 10.351], [8.073, 0.737, 10.53], [2.823, 4.661, 0.615], [0.71, 5.475, 10.021], [10.15, 3.634, 1.675], [4.847, 0.103, 7.072], [2.597, 9.722, 5.712], [7.575, 8.244, 0.467], [7.086, 7.593, 3.238], [6.763, 6.87, 5.76], [2.693, 4.282, 8.052], [8.451, 3.616, 10.26], [6.959, 9.305, 8.409], [1.825, 7.822, 8.466], [10.368, 3.611, 8.564], [0.557, 0.443, 5.511], [0.919, 2.022, 4.004], [8.751, 1.054, 4.852]], "Si": [[0.312, 8.472, 8.187], [9.808, 4.786, 5.482], [5.535, 10.003, 8.524], [3.363, 8.228, 5.573], [1.305, 0.666, 9.375], [6.959, 8.496, 1.888], [10.126, 1.81, 5.041], [3.141, 3.217, 1.131], [9.067, 3.265, 7.56], [8.526, 0.579, 1.504], [10.346, 6.834, 10.505], [6.387, 8.016, 4.707], [3.482, 7.903, 8.575], [0.434, 7.662, 5.125], [5.047, 1.478, 0.238], [4.304, 7.649, 2.733]]}}, "run_times": ["melt and quench on the learned potential PET-MAD-S 1.6 (with VASP's single points, to correct its pressure), 6 runs (96 to 101 atoms): 5,021 to 6,808 s each on 4 vCPUs (AMD EPYC).", "r²SCAN+rVV10 relaxation in VASP, 6 runs (96 to 101 atoms): 183 to 346 s each on 16 vCPUs (AMD EPYC, Intel Xeon).", "r²SCAN response to a field in VASP, 4 runs (96 to 101 atoms): 416 to 897 s each on 16 vCPUs (AMD EPYC, Intel Xeon).", "r²SCAN+rVV10 force constants in VASP, 4 runs (96 to 101 atoms): 334 to 835 s each on 16 vCPUs (AMD EPYC, Intel Xeon).", "r²SCAN+rVV10 elastic constants in VASP, 6 runs (96 to 101 atoms): 566 to 791 s each on 16 vCPUs (AMD EPYC, Intel Xeon).", "HSE06 levels in VASP, 4 runs (96 to 101 atoms): 95 to 141 s each on 16 vCPUs (AMD EPYC).", "r²SCAN optical spectrum in VASP, 4 runs (96 to 101 atoms): 272 to 691 s each on 16 vCPUs (AMD EPYC, Intel Xeon)."]}